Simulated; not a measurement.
{"material": "amorphous SiO₂/largely crystalline HfO₂ with an oxide layer of U, at 3.6×10¹⁴ cations/cm²", "family": "thinner and thicker dipole layers between amorphous silica and largely crystalline hafnia", "design": {"dopant": "U", "codopant": null, "share": 50, "cations": 4}, "added_cations_1e14_per_cm2": {"U": 3.63}, "method": "Learned potentials made this structure. NEP89 quenched the two films, and PET-MAD relaxed them, and then, with every mass set to 25 u, melted the middle of the stack at 5000 K, held it at 3200 K for 4.5 ps, cooled it to 1400 K in 9 ps and then to 100 K, and relaxed it. r²SCAN at 500 eV (PAW, Γ point, dipole correction) then relaxed it for up to 12 steps, towards 0.12 eV/Å. Atoms tagged 0 stayed where the potentials put them, and those tagged 2 moved as one body. The undoped stacks' and crystalline oxides' values were calculated beforehand in the DFT code, with the same PAW files. A threshold shift is the vacuum step of a blank, which is the same stack with a layer of HfO₂, less this stack's. The blank's layer has as many cations as this one. What HSE06 adds to the blank is taken from a blank with eight. No cell was tested for whether bonds still join the silica to the hafnia.", "check_against_measurements": "At this dose the method failed its check. With La, Al and Y, mean shifts from the blank were 0.165 V off, where predicting no shift gives 0.166, though the three came out in the measured order. From the stack with no layer, which wasn't the check's zero, they were 0.05 V off. The measured values were interpolated or scaled from other doses, and the other elements and quantities are unchecked at this one. No measured shift was compared for U.", "limits": "There is no silicon channel, gate metal or fixed charge, and the layer was put at the interface by hand. The potentials have no explicit long-range electrostatics. PET-MAD's energies favour large dipoles more than r²SCAN's do, so it probably exaggerates differences between layers. The slab's free faces can set its gap. The melt's height is fixed by an assumed volume for each oxide, which the added thickness mostly repeats.", "note": "This is one small glass. Its step scatters from glass to glass by 0.6 to 1.2 V, depending on the layer, so only the mean of many is a prediction. A state's shares are as the DFT code divides it among the atoms, and another division would give other shares.", "zero_of_the_shifts": "The blank only adds HfO₂ to HfO₂, which should shift nothing, yet its vacuum step lies 0.21 ± 0.05 V from that of the stack with no layer, for an unknown cause. So the zero of these shifts is unsure by about that much, and those from the blank were mostly more negative than the measured ones.", "threshold_shift_of_all_cells_V": {"mean": -0.295, "standard_error": 0.068, "cells": 122, "mean_from_the_stack_with_no_layer": -0.094}, "r2SCAN": {"vacuum_step_hafnia_less_silica_eV": -0.898, "slab_gap_eV": 1.725, "highest_filled_state_shares": {"O": 0.95, "Si": 0.0, "Hf": 0.05, "U": 0.0}, "lowest_empty_state_shares": {"O": 0.11, "Si": 0.0, "Hf": 0.0, "U": 0.89}, "threshold_shift_V": -0.291, "largest_force_left_eV_per_angstrom": 0.104, "dopants": {"U": {"effective_coordination_number": 4.83, "oxygen_bond_angstrom": 2.023, "share_of_its_oxygens_on_Si": 0.32, "share_of_its_oxygens_on_Hf": 0.47}}, "Si_O_Si_bridges": 43, "oxygens_on_one_Si": 10, "O_O_bonds": 0}, "structure_from_the_learned_potentials": {"cell_angstrom": [10.5, 10.5, 28.0], "elements": "O O Si O O O O O O O Si O O O Si Si O O Si Si O O Si Si O O Si O Si Si O Si Si Si Si Si O Si Si O Si O Si O O O O O Si O O O O O O Si O O O O O O O Si O O Si O O O O O O Hf Hf Hf O O O Hf O O O O O Hf O O O Hf Hf Hf O O O Hf O O O O O Hf O O O O O O O Hf O O O O Hf O Hf O O Hf Hf O O O Hf O O O O O Hf O Hf Hf Hf Hf O Hf O O O Hf O Hf O O O O O O U U U U O O O O O O", "tags": "1010001011010010111101101000001110001111111110101111000010000010000101112211222121112211111212222121121221212212111112122111222222211112111222211111111111111111", "positions_angstrom": [[8.692, 8.77, 9.966], [10.096, 2.97, 5.95], [2.107, 8.497, 9.908], [10.276, 7.886, 8.073], [8.275, 9.634, 7.43], [0.673, 5.413, 7.192], [8.505, 5.32, 9.981], [6.567, 9.819, 5.285], [1.386, 7.001, 9.714], [8.667, 0.371, 11.577], [7.968, 6.648, 6.299], [9.577, 5.388, 17.361], [10.433, 0.871, 7.495], [6.603, 4.826, 8.291], [6.842, 4.964, 12.544], [10.237, 1.318, 5.94], [6.855, 4.683, 16.91], [9.072, 10.149, 15.143], [9.601, 8.81, 14.336], [1.863, 4.544, 11.325], [8.426, 7.992, 5.443], [3.296, 1.654, 10.892], [9.245, 3.788, 13.852], [3.906, 7.888, 7.849], [6.637, 6.561, 12.653], [9.047, 0.356, 5.316], [1.273, 0.52, 8.326], [5.052, 3.951, 6.47], [8.095, 9.594, 5.817], [8.754, 8.41, 8.382], [6.119, 1.493, 14.388], [5.901, 7.582, 11.619], [3.122, 2.572, 9.573], [2.573, 0.771, 5.786], [4.541, 2.48, 6.92], [5.128, 10.182, 5.95], [4.373, 7.777, 12.109], [9.643, 1.631, 11.757], [8.294, 9.297, 11.494], [6.188, 6.864, 10.132], [6.877, 5.412, 9.802], [7.217, 3.539, 19.095], [2.188, 1.675, 12.1], [2.884, 4.109, 10.107], [2.093, 5.797, 12.323], [2.347, 10.496, 7.221], [9.6, 2.35, 13.214], [4.578, 6.407, 7.7], [9.53, 4.06, 9.931], [0.406, 4.537, 10.629], [6.362, 4.475, 11.05], [8.421, 4.641, 12.768], [7.896, 7.128, 7.868], [5.435, 1.147, 6.632], [3.135, 2.264, 6.124], [9.962, 4.317, 6.912], [9.001, 8.64, 12.795], [4.354, 2.448, 8.527], [2.32, 7.533, 7.61], [6.473, 6.124, 5.942], [8.878, 5.3, 6.189], [1.109, 0.936, 5.105], [3.674, 8.51, 9.354], [0.96, 6.769, 8.086], [9.624, 3.639, 8.359], [4.681, 8.892, 6.835], [5.628, 5.337, 7.093], [1.769, 1.967, 8.888], [3.78, 10.468, 5.026], [3.702, 5.209, 14.592], [9.103, 2.687, 10.653], [1.239, 9.788, 9.361], [5.803, 5.369, 20.963], [7.058, 1.867, 22.545], [3.264, 7.172, 17.72], [6.115, 8.785, 18.724], [8.526, 5.371, 21.15], [5.804, 1.868, 20.962], [5.766, 0.118, 22.919], [0.619, 5.492, 18.76], [5.764, 7.124, 22.919], [2.097, 8.829, 17.442], [7.29, 1.97, 16.973], [4.619, 3.469, 19.119], [0.511, 3.62, 22.911], [9.642, 7.119, 21.438], [0.711, 1.22, 11.564], [9.865, 7.177, 19.216], [9.932, 3.618, 19.275], [6.078, 1.728, 18.786], [6.447, 3.362, 15.433], [7.06, 8.866, 22.545], [9.897, 0.161, 19.296], [3.278, 1.87, 21.159], [5.806, 8.864, 20.961], [9.64, 3.619, 21.437], [0.512, 0.119, 22.912], [7.151, 6.92, 18.581], [8.528, 8.868, 21.151], [2.923, 7.569, 14.951], [4.398, 5.394, 17.408], [4.39, 7.122, 21.449], [1.882, 5.718, 17.016], [8.207, 7.118, 22.968], [2.952, 3.62, 22.971], [4.703, 0.06, 19.397], [5.764, 3.622, 22.92], [1.912, 7.066, 19.212], [8.205, 3.619, 22.963], [1.803, 8.868, 22.544], [1.9, 3.822, 18.892], [0.51, 7.119, 22.912], [4.44, 3.065, 15.713], [1.89, 3.51, 15.701], [5.98, 5.264, 18.752], [7.226, 0.096, 18.818], [0.663, 1.794, 18.886], [0.554, 5.363, 20.955], [0.754, 8.821, 14.014], [1.804, 5.367, 22.543], [7.059, 5.369, 22.544], [4.813, 1.244, 17.246], [4.675, 7.075, 19.311], [8.527, 3.557, 15.265], [9.641, 0.12, 21.439], [3.276, 8.872, 21.159], [2.951, 0.12, 22.974], [3.276, 5.371, 21.157], [0.55, 1.867, 20.957], [8.207, 0.118, 22.966], [4.392, 0.12, 21.45], [1.889, 0.088, 19.297], [8.62, 0.101, 17.089], [3.314, 10.445, 17.866], [8.755, 7.353, 17.207], [4.392, 3.622, 21.448], [7.377, 8.891, 17.052], [0.712, 8.901, 18.914], [4.62, 9.52, 14.067], [0.553, 8.865, 20.957], [8.524, 1.868, 21.15], [1.805, 1.869, 22.543], [2.95, 7.12, 22.972], [8.63, 3.561, 17.592], [0.052, 4.762, 14.14], [2.931, 0.105, 15.743], [2.256, 1.781, 17.571], [6.698, 9.003, 11.601], [6.087, 4.195, 13.714], [4.61, 8.8, 17.412], [3.224, 3.598, 17.348], [4.439, 0.804, 14.907], [2.748, 8.537, 13.351], [1.942, 5.119, 14.46], [9.208, 7.504, 15.248], [9.905, 8.999, 17.39], [2.083, 8.883, 11.498], [2.008, 3.306, 12.465], [9.838, 1.865, 17.334], [2.788, 0.777, 13.256]]}, "structure_after_r2SCAN": {"cell_angstrom": [10.5, 10.5, 28.0], "elements": "O O Si O O O O O O O Si O O O Si Si O O Si Si O O Si Si O O Si O Si Si O Si Si Si Si Si O Si Si O Si O Si O O O O O Si O O O O O O Si O O O O O O O Si O O Si O O O O O O Hf Hf Hf O O O Hf O O O O O Hf O O O Hf Hf Hf O O O Hf O O O O O Hf O O O O O O O Hf O O O O Hf O Hf O O Hf Hf O O O Hf O O O O O Hf O Hf Hf Hf Hf O Hf O O O Hf O Hf O O O O O O U U U U O O O O O O", "tags": "1010001011010010111101101000001110001111111110101111000010000010000101112211222121112211111212222121121221212212111112122111222222211112111222211111111111111111", "positions_angstrom": [[8.601, 8.669, 9.959], [10.096, 2.97, 5.95], [2.114, 8.469, 9.916], [10.276, 7.886, 8.073], [8.275, 9.634, 7.43], [0.673, 5.413, 7.192], [8.47, 5.084, 10.093], [6.567, 9.819, 5.285], [1.387, 6.967, 9.708], [8.679, 0.086, 11.662], [7.968, 6.648, 6.299], [9.482, 4.484, 17.165], [10.433, 0.871, 7.495], [6.603, 4.826, 8.291], [6.77, 4.579, 12.55], [10.237, 1.318, 5.94], [6.766, 3.823, 16.769], [9.054, 9.365, 15.089], [9.52, 8.063, 14.224], [1.821, 4.42, 11.29], [8.426, 7.992, 5.443], [3.324, 1.552, 10.864], [9.2, 3.372, 13.833], [3.906, 7.888, 7.849], [6.555, 6.176, 12.728], [9.047, 0.356, 5.316], [1.273, 0.52, 8.326], [5.052, 3.951, 6.47], [8.095, 9.594, 5.817], [8.754, 8.41, 8.382], [5.98, 0.804, 14.153], [5.884, 7.235, 11.671], [3.138, 2.517, 9.578], [2.573, 0.771, 5.786], [4.541, 2.48, 6.92], [5.128, 10.182, 5.95], [4.28, 7.15, 11.913], [9.708, 1.322, 11.687], [8.233, 9.022, 11.521], [6.251, 6.655, 10.176], [6.87, 5.201, 9.842], [7.089, 2.607, 18.927], [2.198, 1.506, 12.046], [2.904, 4.048, 10.13], [2.019, 5.606, 12.374], [2.347, 10.496, 7.221], [9.737, 2.044, 13.127], [4.578, 6.407, 7.7], [9.526, 3.871, 9.948], [0.38, 4.44, 10.605], [6.3, 4.199, 11.018], [8.35, 4.24, 12.785], [7.896, 7.128, 7.868], [5.435, 1.147, 6.632], [3.135, 2.264, 6.124], [9.962, 4.317, 6.912], [8.994, 8.169, 12.658], [4.354, 2.448, 8.527], [2.32, 7.533, 7.61], [6.473, 6.124, 5.942], [8.878, 5.3, 6.189], [1.109, 0.936, 5.105], [3.679, 8.502, 9.355], [0.96, 6.769, 8.086], [9.624, 3.639, 8.359], [4.681, 8.892, 6.835], [5.628, 5.337, 7.093], [1.762, 1.962, 8.899], [3.78, 10.468, 5.026], [3.634, 4.258, 14.434], [9.218, 2.41, 10.577], [1.264, 9.772, 9.363], [5.67, 4.407, 20.746], [6.924, 0.905, 22.328], [3.191, 6.244, 17.553], [6.003, 7.869, 18.542], [8.393, 4.409, 20.933], [5.67, 0.906, 20.746], [5.632, -0.844, 22.702], [0.459, 4.566, 18.597], [5.631, 6.162, 22.702], [1.995, 7.864, 17.214], [7.214, 1.091, 16.799], [4.487, 2.496, 18.871], [0.378, 2.658, 22.694], [9.509, 6.157, 21.221], [0.779, 0.919, 11.498], [9.737, 6.228, 19.032], [9.808, 2.695, 19.082], [5.968, 0.797, 18.552], [6.401, 2.584, 15.211], [6.927, 7.904, 22.328], [9.77, -0.782, 19.022], [3.145, 0.908, 20.942], [5.673, 7.902, 20.744], [9.507, 2.657, 21.22], [0.378, -0.843, 22.695], [7.032, 6.009, 18.4], [8.394, 7.906, 20.934], [2.869, 6.616, 14.781], [4.301, 4.488, 17.233], [4.257, 6.16, 21.232], [1.805, 4.766, 16.819], [8.074, 6.155, 22.751], [2.819, 2.657, 22.754], [4.562, -0.863, 19.146], [5.631, 2.66, 22.703], [1.794, 6.112, 19.0], [8.072, 2.657, 22.746], [1.669, 7.906, 22.327], [1.745, 2.872, 18.699], [0.377, 6.157, 22.695], [4.444, 2.23, 15.71], [1.839, 2.632, 15.464], [5.887, 4.346, 18.573], [7.115, -0.807, 18.687], [0.602, 0.867, 18.673], [0.42, 4.401, 20.738], [0.678, 7.944, 13.936], [1.671, 4.405, 22.326], [6.926, 4.407, 22.327], [4.811, 0.119, 16.896], [4.563, 6.143, 19.121], [8.45, 2.843, 15.147], [9.508, -0.842, 21.222], [3.142, 7.91, 20.942], [2.818, -0.842, 22.757], [3.143, 4.409, 20.94], [0.417, 0.905, 20.74], [8.074, -0.844, 22.749], [4.258, -0.842, 21.233], [1.767, -0.859, 19.031], [8.58, -0.797, 17.047], [3.202, 9.472, 17.592], [8.6, 6.436, 16.974], [4.259, 2.66, 21.23], [7.284, 8.012, 16.912], [0.612, 7.933, 18.701], [4.434, 8.843, 13.688], [0.419, 7.902, 20.74], [8.39, 0.906, 20.933], [1.671, 0.907, 22.326], [2.817, 6.157, 22.755], [8.527, 2.65, 17.428], [-0.066, 4.37, 14.261], [2.816, -0.849, 15.443], [2.229, 0.861, 17.359], [6.639, 8.689, 11.726], [6.04, 3.678, 13.645], [4.512, 7.824, 17.207], [3.091, 2.731, 17.18], [4.31, 0.064, 14.726], [2.654, 7.716, 13.215], [1.878, 4.424, 14.477], [8.994, 6.72, 15.008], [9.813, 8.002, 17.189], [2.115, 8.713, 11.534], [1.883, 3.131, 12.37], [9.785, 0.985, 17.148], [2.839, 0.806, 13.308]]}, "run_times": ["melt and quench of 2 cells with the learned potential PET-MAD, 64 runs (160 atoms): 1,976 to 4,891 s each on 4 vCPUs (AMD EPYC, Intel Xeon).", "r²SCAN relaxation, 128 runs (160 atoms): 357 to 4,882 s each on 16 vCPUs (AMD EPYC, Intel Xeon).", "HSE06 single point, 4 runs (160 atoms): 571 to 777 s each on 16 vCPUs (AMD EPYC)."]}